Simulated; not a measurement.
{"formula": "La2MgZn4In3", "space_group": "P-4m2", "property": "electric field gradients and quadrupole couplings", "method": {"name": "r²SCAN", "program": "dft", "known_error": "In our tests on 74 crystals, 83 quadrupole couplings of various elements lay typically 10% from the measured ones, and within 25% four times in five, though small ones can be far off."}, "notes": ["The gradients are for atoms at rest. Vzz is the tensor's principal value of largest size. A coupling is the size of eQVzz/h, for the isotope's tabulated quadrupole moment Q (Stone, IAEA, INDC(NDS)-0833, 2021). A site's number counts its element's sites in the structure's order.", "Spin–orbit coupling is left out, which can move the gradients at and beside In. In our tests it moved some heavy elements' by next to nothing, and Bi's in Bi₂Se₃ by over half.", "At La, Mg, Zn1, Zn2 and Zn3, a coarser mesh of k-points may change the gradient by up to a quarter, or by 0.04 × 10²¹ V/m² where it is small."], "caution": "Some of these results are doubtful; see the notes after them.", "structure": {"cell": {"a": 4.498, "c": 11.272}, "sites": [["La", "2g", 0, 0.5, 0.2597], ["Mg", "1a", 0, 0, 0], ["Zn", "1c", 0.5, 0.5, 0.5], ["Zn", "1d", 0, 0, 0.5], ["Zn", "2g", 0, 0.5, 0.8619], ["In", "1b", 0.5, 0.5, 0], ["In", "2g", 0, 0.5, 0.6317]], "relaxed_in": "r²SCAN", "starting_structure": "a calculated one from the Alexandria database"}, "values": {"sites": {"La": {"Vzz_1e21_V_per_m2": 6.3, "asymmetry": 0.61, "isotope": "139La", "quadrupole_coupling_size_MHz": 31.4, "highest_NQR_line_MHz": 6.47}, "Mg": {"Vzz_1e21_V_per_m2": -0.93, "asymmetry": 0.0, "isotope": "25Mg", "quadrupole_coupling_size_MHz": 4.5, "highest_NQR_line_MHz": 1.35}, "Zn1": {"Vzz_1e21_V_per_m2": -3.47, "asymmetry": 0.0, "isotope": "67Zn", "quadrupole_coupling_size_MHz": 10.2, "highest_NQR_line_MHz": 3.07}, "Zn2": {"Vzz_1e21_V_per_m2": -3.27, "asymmetry": 0.0, "isotope": "67Zn", "quadrupole_coupling_size_MHz": 9.64, "highest_NQR_line_MHz": 2.89}, "Zn3": {"Vzz_1e21_V_per_m2": -0.45, "asymmetry": 0.33, "isotope": "67Zn", "quadrupole_coupling_size_MHz": 1.32, "highest_NQR_line_MHz": 0.388}, "In1": {"Vzz_1e21_V_per_m2": -3.96, "asymmetry": 0.0, "Vzz_axis": "along c", "isotope": "115In", "quadrupole_coupling_size_MHz": 74.0, "highest_NQR_line_MHz": 12.3}, "In2": {"Vzz_1e21_V_per_m2": 2.18, "asymmetry": 0.23, "Vzz_axis": "along c (towards a neighbouring Zn)", "isotope": "115In", "quadrupole_coupling_size_MHz": 40.7, "highest_NQR_line_MHz": 6.75}}}, "ground_state": {"method": "r²SCAN", "program": "dft", "energy_above_hull_meV_per_atom": 22, "magnetic_order": "none"}, "notes_on_the_results": {"notes": ["At In1, a coarser mesh of k-points changes the gradient by 6%.", "At In2, a coarser mesh of k-points changes the gradient by 9%.", "By Löwdin's projections, In1's p orbital along the axis of Vzz holds 1.06 electrons, and the two across it 1.11 each on average; In2's p orbital along the axis of Vzz holds 1.03 electrons, and the two across it 1.02 each on average. These counts move charge from anions to cations, so they compare only between sites with like neighbours, and to about 0.03 electron. In our tests an imbalance of under 0.2 electron followed the gradient poorly."]}, "run_times": {"this_property": ["r²SCAN single point with electric field gradients (10 atoms, 1,620 k-points): 29 s on 16 vCPUs (AMD EPYC).", "r²SCAN single point with electric field gradients (10 atoms, 784 k-points): 55 s on 4 vCPUs (AMD EPYC).", "r²SCAN single point (10 atoms, 384 k-points): 45 s on 4 vCPUs (AMD EPYC).", "Together these used 14 vCPU-minutes."]}}